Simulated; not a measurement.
{"material": "amorphous Zr₅₀Ti₃₀La₂₀ oxide", "nominal_atomic_percent": {"La": 6.9, "O": 65.52, "Ti": 10.34, "Zr": 17.24}, "how_its_cells_were_made": "The learned potential PET-MAD-S 1.6 cooled 6 melts of about 98 atoms (starting temperature 3700 to 4200 K) at 82 to 93 K/ps, with its pressure corrected to DFT's, to 45% of their starting temperature, and then to 300 K in a few ps. VASP, in r²SCAN+rVV10 without spin, then relaxed each glass's atoms and volume at 0 K. Springs kept the hot anions from pairing. So fast a quench leaves more disorder than a real glass has, and the composition may really crystallise or unmix.", "cell": "Number 3 of 6. One cell's values scatter about the glass's.", "atoms_in_the_cell": {"La": 6, "O": 65, "Ti": 11, "Zr": 17}, "structure": {"method": "A learned potential's quench, last relaxed in r²SCAN+rVV10 by our DFT code.", "cubic_cell_side_angstrom": 10.724, "positions_angstrom": {"La": [[10.28, 0.5, 8.32], [8.26, 2.33, 5.02], [10.35, 5.21, 6.67], [3.59, 0.52, 1.86], [1.9, 5.43, 2.83], [8.81, 7.97, 8.97]], "O": [[2.54, 7.69, 3.43], [7.11, 7.64, 7.23], [5.23, 7.68, 4.46], [1.9, 4.36, 0.13], [5.05, 9.5, 8.16], [8.7, 0.72, 0.94], [3.24, 8.73, 1.19], [4.13, 4.51, 8.55], [9.89, 3.64, 10.12], [4.84, 10.33, 10.71], [4.1, 9.83, 5.55], [7.57, 2.99, 0.23], [1.0, 6.96, 0.94], [5.61, 1.27, 9.02], [6.27, 6.82, 9.49], [0.25, 9.45, 1.99], [0.33, 1.49, 6.12], [9.88, 7.63, 6.82], [7.32, 5.75, 2.37], [5.78, 1.71, 1.53], [7.45, 0.24, 3.72], [7.95, 4.62, 5.04], [0.67, 2.07, 1.34], [3.45, 2.21, 10.61], [1.77, 3.97, 6.96], [5.06, 9.66, 2.85], [1.98, 0.23, 10.63], [10.27, 4.67, 1.84], [3.34, 5.03, 4.72], [3.65, 6.45, 10.42], [9.24, 3.09, 7.36], [5.69, 7.81, 1.12], [2.09, 10.7, 7.56], [0.46, 6.44, 8.87], [5.2, 4.33, 0.67], [1.74, 10.67, 3.9], [3.57, 7.34, 7.45], [10.68, 6.64, 3.86], [0.17, 9.09, 9.26], [3.59, 1.91, 7.89], [6.45, 1.63, 6.61], [4.66, 3.55, 6.24], [1.58, 6.4, 6.45], [5.71, 3.84, 3.51], [2.77, 8.82, 9.36], [1.38, 8.96, 5.83], [7.32, 9.8, 9.65], [6.6, 9.65, 5.85], [10.54, 3.82, 4.44], [6.61, 3.88, 8.39], [8.13, 1.45, 8.99], [4.82, 1.24, 3.97], [7.88, 6.99, 4.47], [8.69, 10.04, 7.21], [1.08, 2.18, 8.88], [8.45, 5.5, 8.3], [4.54, 6.1, 2.69], [9.86, 1.37, 3.32], [2.67, 1.76, 5.44], [8.15, 3.32, 2.74], [8.88, 6.55, 0.13], [9.68, 9.39, 4.37], [5.52, 5.96, 6.4], [2.46, 2.95, 3.12], [8.16, 8.56, 1.87]], "Ti": [[8.41, 3.36, 8.9], [5.75, 10.47, 4.28], [1.67, 2.44, 10.61], [1.87, 2.22, 7.15], [5.31, 2.71, 7.72], [6.67, 5.82, 8.04], [3.77, 4.71, 10.32], [6.38, 3.42, 1.7], [2.46, 10.5, 5.68], [7.4, 7.13, 1.16], [4.27, 7.86, 2.67]], "Zr": [[8.46, 8.47, 5.69], [3.56, 0.29, 9.19], [5.16, 8.16, 6.48], [9.06, 10.26, 2.57], [0.8, 8.57, 3.86], [6.8, 10.65, 7.76], [3.35, 5.35, 6.72], [6.84, 0.83, 10.67], [1.49, 7.97, 7.72], [6.09, 5.82, 4.25], [4.05, 3.07, 4.4], [4.67, 8.21, 10.12], [10.72, 5.57, 10.64], [1.4, 8.89, 0.3], [9.12, 5.31, 3.49], [9.43, 2.71, 1.32], [0.87, 2.01, 4.11]]}}, "density": {"method": "The volume that VASP's r²SCAN+rVV10 gave after the learned potential's quench.", "known_error": "It was 4% from the measured density (root mean square) in 45 oxide glasses and dense films.", "g_per_cm3": 5.32}, "thermal_conductivity": {"method": "Calculated by the harmonic theory of Allen and Feldman, in r²SCAN+rVV10 without spin, by our plane-wave PAW DFT code. That relaxed the cell's atoms again at its volume, to 0.003 eV/Å, and found its force constants by perturbation theory, at 500 eV and Γ. They were interpolated to 4×4×4 wavevectors, with the long-ranged forces of the Born charges. A mode's diffusivity sums its couplings to the others by the heat flux, and we gave that sum's delta function a Gaussian's standard deviation of 1.1 meV, which is four spacings of the lower half of the modes. The modes have Bose–Einstein statistics, and the structure is frozen at every temperature. Anharmonicity, the long free paths of sound waves, any electrons' heat and a film's interfaces are left out.", "known_error": "It usually reads low, and it failed its check on films. For about 55 bulk oxide glasses at room temperature, it gave a median 0.8 of the measured value, and 0.65 to 1.1 for eight in ten. About a quarter of those were measured as diffusivities, which we multiplied by our own heat capacities. For 19 oxide and nitride films the median was 0.8 too, but that range was 0.5 to 1.6, and it predicted the changes between one laboratory's films no better than assuming none. In–Zn and In–Ga–Zn oxides read 0.45 to 0.75, and no oxide of Hf or Zr could be checked. Other temperatures are nearly unchecked, and the cold values can be much lower still, as Si₃N₄'s was at 100 K.", "cautions": ["Some of these results are doubtful; see the notes after them."], "at_300_k_w_per_m_k": 1.04, "along_x_y_and_z_at_300_k_w_per_m_k": [1.07, 1.06, 0.998], "by_temperature_w_per_m_k": {"100 K": 0.496, "150 K": 0.711, "200 K": 0.863, "250 K": 0.969, "300 K": 1.04, "400 K": 1.13, "500 K": 1.18, "600 K": 1.21}, "notes_on_the_results": {"cautions": ["In this cell, some interpolated modes away from Γ are imaginary, and are left out."]}}, "dielectric_response": {"method": "Perturbation theory in r²SCAN+rVV10 by our DFT code, on a shifted 2×2×2 mesh, with the ions' part from the harmonic modes at Γ. One soft mode can dominate that part in a cell.", "known_error": "These weren't themselves checked against measurements. In 356 oxide cells both constants were a median 2% above those of a method in VASP, whose static constant erred by about 25% against measured oxides. That one was 1.6 to 1.8 times too high for five of nine films with much La or Zr, and only 0.4 to 0.6 of the four highest measured constants, those of Nb₂O₅, SrTa₂O₆, LaLuO₃ and a bismuth borate.", "electronic_dielectric_constant": 4.92, "static_dielectric_constant": 29.9, "mean_born_charges_e": {"La": 4.34, "O": -2.62, "Ti": 4.84, "Zr": 5.35}}, "run_times": ["r²SCAN+rVV10 relaxation, perturbation theory with a field and Allen–Feldman sums in our DFT code (99 atoms): 551 s on 16 vCPUs (AMD EPYC)."]}